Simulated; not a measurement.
{"formula": "Ba3WN4", "space_group": "Pbca", "property": "effective masses", "method": {"name": "r²SCAN without spin–orbit coupling or phonons, as the bare bands' conductivity masses, averaged over each edge's carriers at 300 K", "program": "The DFT code and BoltzTraP2 26.3.1", "known_error": "We have no test on bands as narrow as its holes', whose masses depend strongly on the functional, and whose real carriers often hop as small polarons, while in our tests the electrons' masses of 12 semiconductors were 8% off HSE06's."}, "notes": ["A carrier's mass is the harmonic mean over directions.", "The distance to the next band is the least at one k-point, among the states within 0.1 eV of the edge.", "Coordinates of k are in the reciprocal axes of the conventional cell.", "The remaining notes are on the crystal's structure and ground state.", "The gap in r²SCAN is typically 20 to 30% too narrow, by our tests."], "structure": {"cell": {"a": 10.433, "b": 12.2, "c": 10.902}, "sites": [["Ba", "8c", 0.0319, 0.1051, 0.1249], ["Ba", "8c", 0.1251, 0.6432, 0.0294], ["Ba", "8c", 0.1994, 0.1196, 0.7216], ["W", "8c", 0.1982, 0.1142, 0.4038], ["N", "8c", 0.0731, 0.0161, 0.3472], ["N", "8c", 0.1207, 0.2192, 0.5034], ["N", "8c", 0.1894, 0.5368, 0.506], ["N", "8c", 0.2111, 0.6779, 0.2727]], "relaxed_in": "r²SCAN", "starting_structure": "a calculated one from the Materials Project"}, "values": {"electron_mass_mₑ": 1.0, "electron_masses_by_direction_mₑ": {"along a": 0.73, "along c": 0.81, "along b": 2.7}, "electron_density_of_states_mass_mₑ": 1.5, "effective_density_of_conduction_states_at_300_K_per_cm3": 4.8e+19, "conduction_bottom_at": "near k = (0, 0.22, 0)", "distance_to_the_next_conduction_band_eV": 0.0, "hole_mass_mₑ": 9.8, "hole_masses_by_direction_mₑ": {"along c": 6.8, "along a": 9.9, "along b": 17}, "hole_density_of_states_mass_mₑ": 9.1, "effective_density_of_valence_states_at_300_K_per_cm3": 6.9e+20, "valence_top_at": "near k = (0, 0.22, 0)", "distance_to_the_next_valence_band_eV": 0.0}, "ground_state": {"method": "r²SCAN", "program": "dft", "energy_above_hull_meV_per_atom": 0, "magnetic_order": "none"}, "run_times": {"this_property": ["r²SCAN single point with band energies, 7 runs (64 atoms, 8 k-points): from 21 s (bands at 1 k-point) to 9.5 min (bands at 320 k-points) on 16 vCPUs (AMD EPYC), summing to 29 min.", "BoltzTraP2, band interpolation and Boltzmann transport (64 atoms, 25 bands, 390 irreducible k-points): 9 s on 4 vCPUs (Intel Xeon).", "Together these used 7.8 vCPU-hours."]}}